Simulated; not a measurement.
{"formula": "ScNiPb", "space_group": "P-62m", "property": "relaxed structure and formation energy", "method": {"name": "r²SCAN", "program": "dft", "known_error": "On alloys and other crystals with few anions or none in our tests, it missed measured formation enthalpies by 0.05 eV per atom and volumes by 1.5% on average. Its competing phases and elements may have used any of our builds. Put on one zero, their energies agreed within 0.13 meV per atom in nine of ten, but about one magnetic run in fifty ended in another state."}, "notes": ["A learned potential took the relaxation's first steps, and DFT finished it. No distortion of lower symmetry was looked for, except any that an order of spins or orbitals brings, so the crystal may be unstable against one.", "The values with spin–orbit coupling rest on a further run, with no atom moved. All the others leave it out.", "The hull is built from a list of measured and predicted phases of these elements, in the same method. Most of those were relaxed by a learned potential and then loosely by DFT, which in a few left the potential's cell as it was.", "In our tests the cohesive energies of 22 transition metals missed by 0.4 eV per atom on average, and a compound carries its elements' errors in proportion.", "Without spin–orbit coupling, which lowers free atoms of Tl, Pb, Bi and Po, the cohesive energy is too high.", "The states at the Fermi level are averaged over about 0.1 eV.", "A label such as Ni1 counts that element's sites, in the structure's order.", "The formation energy is relative to hcp Sc (ferromagnetic in r²SCAN, unlike the real metal; the moments lower that metal by about 40 meV per Sc atom), ferromagnetic fcc Ni and fcc Pb."], "values": {"formation_energy_eV_per_atom": -0.417, "energy_above_hull_meV_per_atom": 23, "cohesive_energy_eV_per_atom": 4.25, "band_gap_eV": 0.0, "states_at_fermi_level_per_eV_per_atom": 0.29, "unenhanced_sommerfeld_coefficient_mJ_per_K2_per_mol_of_atoms": 0.68, "density_g_per_cm3": 9.32, "volume_Å3_per_atom": 18.46, "magnetic_order": "none", "formation_energy_with_spin_orbit_eV_per_atom": -0.424, "band_gap_with_spin_orbit_eV": 0.0, "states_at_fermi_level_with_spin_orbit_per_eV_per_atom": 0.3, "dimensions_of_bonding": 3, "is_polar": false, "nearest_neighbours_Å": {"Ni–Pb": 2.69, "Sc–Ni": 2.88}, "neighbours": {"Sc": "5 Ni at 2.88 Å, 6 Pb (2 at 3.02 and 4 at 3.12 Å) and 2 Sc at 3.57 Å", "Ni1": "6 Pb at 2.69 Å and 3 Sc at 2.88 Å", "Ni2": "3 Pb at 2.69 Å and 6 Sc at 2.88 Å", "Pb": "4 Ni at 2.69 Å and 6 Sc (2 at 3.02 and 4 at 3.12 Å)"}, "shortest_distances_of_other_pairs_Å": {"Pb–Pb": 3.49, "Ni–Ni": 3.57}, "lowest_mixture_of_other_formulas": [{"formula": "Sc4Ni5Pb4", "space_group": "Cm", "share_of_atoms": 0.867, "formation_energy_eV_per_atom": -0.428, "structure_is_from": "our own calculations"}, {"formula": "ScPb", "space_group": "I4_1/amd", "share_of_atoms": 0.133, "formation_energy_eV_per_atom": -0.523, "structure_is_from": "Alexandria"}], "energy_above_that_mixture_meV_per_atom": 23}, "structure": {"cell": {"a": 7.336, "c": 3.566}, "sites": [["Sc", "3f", 0.3928, 0, 0], ["Ni", "1a", 0, 0, 0], ["Ni", "2d", "1/3", "2/3", 0.5], ["Pb", "3g", 0.7252, 0, 0.5]], "relaxed_in": "r²SCAN", "before_relaxation": {"source": "a calculated one from the Open Quantum Materials Database", "space_group": "P-62m", "cell": {"a": 7.399, "c": 3.577}, "sites": [["Sc", "3f", 0.3953, 0, 0], ["Ni", "1a", 0, 0, 0], ["Ni", "2d", "1/3", "2/3", 0.5], ["Pb", "3g", 0.7264, 0, 0.5]]}}, "notes_on_the_results": {"notes": ["Another structure of this formula, one built by analogy with a form of ScNiSn, in space group Pnma, lies 18 meV per atom above the crystal.", "The relaxed crystal is itself among the listed phases, one built by analogy with a form of LuNiPb.", "No lower state came from starting with parallel spins."]}, "run_times": {"relaxation_and_ground_state": ["The learned potential PET-OMat, first guess at the structure, which DFT may not use (9 atoms): 11 s on 4 vCPUs (AMD EPYC).", "r²SCAN single point, 5 runs (9 atoms): from 13 s (63 k-points, spin-polarised) to 31 s (250 k-points, spin-polarised, light settings) on 4 vCPUs (Intel Xeon), summing to 1.7 min.", "r²SCAN relaxation (9 atoms, 275 k-points, 5 steps): 38 s on 4 vCPUs (Intel Xeon).", "r²SCAN relaxation (9 atoms, 686 k-points, 5 steps): 21 s on 16 vCPUs (Intel Xeon).", "r²SCAN single point with band energies (9 atoms, 297 k-points, bands at 132 k-points): 11 s on 16 vCPUs (Intel Xeon).", "r²SCAN single point with density of states (9 atoms, 128 k-points, 1,024-point k-mesh for the density of states): 19 s on 4 vCPUs (Intel Xeon).", "r²SCAN+SOC single point with density of states (9 atoms, 128 k-points, 1,024-point k-mesh for the density of states): 27 s on 16 vCPUs (Intel Xeon).", "Together these used 27 vCPU-minutes."]}}